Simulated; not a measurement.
{"formula": "Cs3Ce2AcSe6", "space_group": "C2/m", "property": "refractive index and optical absorption", "method": {"name": "r²SCAN+rVV10 by independent particles, moved to HSE06's gap, without excitons, local fields, phonons or spin–orbit coupling", "program": "dft", "known_error": "We have no test on magnets, and in our tests on 54 other crystals with direct gaps over 1.2 eV, it missed the refractive index measured below the gap by 3% on average."}, "notes": ["Spin–orbit coupling, which is left out, splits a partly filled f shell, and may change the gap and this spectrum markedly.", "The onsets share the error of HSE06's gap. We have no test on such magnets, and in our tests on 44 magnetic insulators of 3d metals HSE06 missed the measured gap by 0.7 eV on average.", "Coordinates of k are in the reciprocal axes of the conventional cell.", "The remaining notes are on the crystal's structure and ground state.", "r²SCAN leaves the 4f electron of trivalent Ce at the Fermi level, which can make an insulator a metal. A partly filled 4f shell has several states in r²SCAN, and a calculation can end in one that is up to 0.1 eV per atom above the lowest.", "r²SCAN+rVV10 can choose the wrong magnetic order, or give one to a crystal that really has none."], "caution": "Some of these results are doubtful; see the notes after them.", "values": {"refractive_index_at_long_wavelengths": 2.04, "electronic_permittivity": 4.15, "refractive_index_at_589_nm": 2.1, "refractive_index_at_589_nm_by_polarisation": {"perpendicular to the ab plane": 2.05, "along a": 2.12, "along b": 2.12}, "birefringence_at_long_wavelengths": 0.065, "birefringence_at_589_nm": 0.076, "abbe_number": 24, "onset_of_direct_absorption_at_1_per_μm_eV": 3.24, "onset_above_band_gap_eV": 0.23, "onset_of_direct_absorption_at_10_per_μm_eV": 4.98, "direct_absorption_at_589_nm_per_μm": 0, "efficiency_of_an_ideal_solar_cell_0.5_μm_thick_by_direct_absorption_percent": 1.3}, "structure": {"cell": {"a": 7.744, "b": 13.411, "c": 8.717, "beta": 107.23}, "sites": [["Cs", "2a", 0, 0, 0], ["Cs", "4g", 0, 0.3352, 0], ["Ce", "4h", 0, 0.1668, 0.5], ["Ac", "2d", 0, 0.5, 0.5], ["Se", "4i", 0.221, 0, 0.6933], ["Se", "8j", 0.2365, 0.3283, 0.6942]], "relaxed_in": "r²SCAN+rVV10", "starting_structure": "a calculated one from the Alexandria database"}, "ground_state": {"method": "r²SCAN+rVV10", "program": "dft", "energy_above_hull_meV_per_atom": 3, "magnetic_order": "antiferromagnetic"}, "notes_on_the_results": {"notes": ["Every transition is moved up by 2.16 eV, which makes the least direct gap 3.19 eV, as in HSE06. The band gap in HSE06 is 3.01 eV, and without phonons nothing is absorbed between the two.", "The transition across r²SCAN+rVV10's least direct gap, at the zone-boundary point k = (0, 1, 0), is weak: its Kane energy 2|p|²/m is 0.01 eV, as a mean over polarisations. The first transition at that point whose mean Kane energy is 1 eV or more lies 1.78 eV higher.", "Some polarisation reaches 1 per μm at 3.23 eV, but from 4.04 to 4.86 eV none does, and only at 4.88 eV do they all. The first polarisation lies along a and the last at 21° from c, 53° apart. In between, the strongest absorption falls back to 0.28 per μm, at 4.75 eV.", "Up to 10 eV, the mean ε₂, smoothed by 0.1 eV, has peaks of 5.2 at 6.1 eV and 7.6 at 8.7 eV.", "Sunlight (AM1.5G) offers 1.8 mA/cm² above the band gap of 3.01 eV, of which a film 500 nm thick on a mirror, with no reflection at its front, absorbs 0.5 by direct transitions. With only the radiative loss of a perfect absorber with that gap, a film's efficiency would be 1.3%. That is as uncertain as the absorption near the edge.", "The shift exceeds the gap that it corrects, so the strength of the absorption near the edge is uncertain. Where that absorption is strong, the index is uncertain too, even at long wavelengths. In a magnet one shift for all transitions is crude, and those within an ion's own shell, which colour many such crystals, are missing. r²SCAN+rVV10 misplaces the f levels of Ce, so the transitions from or to them are unreliable.", "A weaker band lies below the main absorption, and the onset at 1 per μm may be either's.", "The remaining notes are on the crystal's structure and ground state.", "Beside the open 4f shell of trivalent Ce, the gap in r²SCAN+rVV10 usually opens at the 4f levels, and one of this size was typically a third of HSE06's in our tests."]}, "run_times": {"this_property": ["HSE06 single point with band energies (12 atoms, 18 k-points, bands at 5 k-points, spin-polarised): 6.7 min on 32 vCPUs (Intel Xeon).", "r²SCAN+rVV10 single point with independent-particle optics, 2 runs (12 atoms, 100 k-points, spin-polarised): 1.9 min (1 k-point for the optics, 57 empty bands) and 26 min (110 empty bands, k·p interpolation between the k-points) on 16 vCPUs (Intel Xeon).", "Together these used 11 vCPU-hours."]}}